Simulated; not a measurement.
{"formula": "Ba2ZrWO6", "space_group": "I4/mmm", "property": "effective masses", "method": {"name": "r²SCAN+U without spin–orbit coupling or phonons, as the bare bands' conductivity masses, averaged over each edge's carriers at 300 K", "program": "The DFT code and BoltzTraP2 26.3.1"}, "notes": ["A carrier's mass is the harmonic mean over directions.", "The distance to the next band is the least at one k-point, among the states within 0.1 eV of the edge.", "Spin–orbit coupling on its heavy atoms can change the masses markedly.", "The moments are held in their order, which a real crystal may have lost at 300 K. Another order, even of nearly the same energy, can halve or double a heavy mass.", "Values are capped at 50 mₑ. A heavier mass is only rough, and the interpolation's noise can make it far too light.", "These masses can depend strongly on the U, and with the same U two codes differed by a quarter in one of our tests. Real carriers in such a crystal may hop as small polarons, which are left out.", "The remaining notes are on the crystal's structure and ground state.", "The gap in r²SCAN+U may be too narrow, but a U on Mo or W can also open a gap in a crystal that is really a metal.", "The magnetic orders were compared without spin–orbit coupling, which is strong on W, and can change which is lowest.", "r²SCAN+U can choose the wrong magnetic order, or give one to a crystal that really has none."], "caution": "Some of these results are doubtful; see the notes after them.", "structure": {"cell": {"a": 5.829, "c": 8.402}, "sites": [["Ba", "4d", 0, 0.5, 0.25], ["Zr", "2a", 0, 0, 0], ["W", "2b", 0, 0, 0.5], ["O", "4e", 0, 0, 0.249], ["O", "8h", 0.2551, 0.2551, 0]], "relaxed_in": "r²SCAN+U (U = 3 eV on W)", "starting_structure": "a calculated one from the Alexandria database"}, "values": {"electron_mass_mₑ": 0.58, "electron_masses_by_direction_mₑ": {"in the ab plane": 0.39, "along c": "over 50"}, "electron_density_of_states_mass_mₑ": 1.4, "effective_density_of_conduction_states_at_300_K_per_cm3": 4.2e+19, "distance_to_the_next_conduction_band_of_its_spin_eV": 0.62, "hole_mass_mₑ": 3.8, "hole_masses_by_direction_mₑ": {"in the ab plane": 3.8, "along c": 3.9}, "hole_density_of_states_mass_mₑ": 6.6, "effective_density_of_valence_states_at_300_K_per_cm3": 4.3e+20, "distance_to_the_next_valence_band_of_its_spin_eV": 0.01}, "ground_state": {"method": "r²SCAN+U", "program": "dft", "energy_above_hull_meV_per_atom": 32, "magnetic_order": "antiferromagnetic"}, "notes_on_the_results": {"notes": ["Electrons: 0.39 mₑ in the ab plane and 390 along c, with a harmonic mean of 0.58. Their density-of-states mass, with all bands and valleys, is 1.42 mₑ. At the edge's own wavevector, the next band of its spin lies 0.64 eV higher. Among the states within 0.1 eV of the edge, that vertical distance falls to about 0.62 eV.", "The magnetic cell is twice as large as the crystal's primitive cell. That folds the bands, so the next band can be the same one, brought from another wavevector.", "The remaining notes are on the crystal's structure and ground state.", "The lowest calculated mixture of competing phases rests on the fitted energy of W, with which that metal's compounds are usually off by 0.1 eV for each of its atoms, and seldom by over 0.3. Alloys and other metal-rich compounds of W are left out in r²SCAN+U, and one of them might lower the mixture."], "on_the_method": {"known_error": "We have no test on magnets or on bands as narrow as its holes', whose masses depend strongly on the functional and the U, and whose real carriers often hop as small polarons."}}, "run_times": {"this_property": ["r²SCAN+U single point with band energies, 7 runs (20 atoms, 150 k-points, spin-polarised): from 16 s (bands at 1 k-point) to 60 s (bands at 320 k-points) on 16 vCPUs (AMD EPYC), summing to 4.9 min.", "BoltzTraP2, band interpolation and Boltzmann transport (20 atoms, 6 bands, 754 irreducible k-points): 33 s on 4 vCPUs (AMD EPYC).", "Together these used 81 vCPU-minutes."]}}